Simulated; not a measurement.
{"step": "SiH2I* → SiH2* + I*", "face": "TaSi₂(10-12)", "about": "Part of a network of reactions for the thermal atomic layer deposition of TaSi2 on itself. The slab was cut from the crystal at rev-vdW-DF2's lattice (a = 4.800, c = 6.586 Å), and is 7.6 Å thick, with its lowest 52% of atoms held and Si outermost. In rev-vdW-DF2 it had the lowest surface energy of 24 endings of 6 low-index faces that aren't polar, each in its smallest cell, at chemical potentials midway between those of the film's equilibria with its two neighbouring solids. In rev-vdW-DF2's tests of this slab with Cl, CO and an adatom, a finer k-mesh than the energies' moved an energy of adsorption by up to 0.009 eV (0.6%), a wider cell (where the site was the same) by 0.01 eV (0.7%), and more held layers by 0.06 eV (3.8%), where the percentages are of those energies' mean size.", "method": "Plane-wave PAW DFT in our DFT code. rev-vdW-DF2 made the structures and vibrations, from starts that learned potentials proposed, and r²SCAN+rVV10, optB88-vdW and RPBE are single points on those structures. optB88-vdW is close kin to rev-vdW-DF2, so their agreement shows little, and RPBE has no dispersion, so it binds large fragments too weakly. A star marks what is adsorbed. Each fragment is alone in its cell on a clean face, where a film that grows is crowded and rough. Energies are electronic, with no zero-point energy unless they say so. The slab is Ta27Si60, with its lowest 45 atoms held, in a cell of 1.53 nm² by 25 Å, with a dipole correction. Its k-mesh is 2×2 shifted for structures and 3×3 shifted for energies, which are extrapolated from a Gaussian smearing of 0.2 eV. Each energy had a search for lower electronic states. rev-vdW-DF2's also tested for a magnet, and the other methods have spin only where it found one. Wavenumbers are with the slab held still, so by the reduced mass the stretch of a bond to one of its atoms is too low, by up to about half where that atom is much the lighter. Reactants and products are each at their lowest found, and apart, from runs that aren't among those timed here. Atoms count as bonded within 1.22 times the sum of their covalent radii plus 0.1 Å, and hollows of different stacking aren't told apart.", "search": "The learned potential PET-MAD began 18 scans and 40 guesses with the bonds half made, and refined the lowest, which it also tried at 24 other places. Another learned potential climbed from 32 copies of the lowest tops. DFT tried 2 of the lowest paths, and a lower one may exist. Moves between sites and conformers are taken to be faster than the step. One calculator jumped between all these structures, which is the likely cause of any warning on its trajectory's energy.", "known_errors": ["Against 15 barriers of small molecules on Ru, Rh, Ir and NiAl, derived from measurements (three are those of functionals that match molecular beams, one of them RPBE), the mean absolute error was 0.41 eV (46% of the mean size) in rev-vdW-DF2, 0.50 (55%) in r²SCAN+rVV10, 0.35 (39%) in optB88-vdW and 0.16 (18%) in RPBE. On average rev-vdW-DF2 put the 7 from the gas 0.56 eV (77%) too low, the 5 splittings on the surface 0.29 eV (31%) too low and the 3 recombinations 0.28 eV (22%) too high. In rev-vdW-DF2, 29 differences between them of over 0.2 eV (0.87 on average) were 58% off, and 86% had the right sign. So rev-vdW-DF2 missed our pass mark (0.2 eV and 25%, with differences under 50% off and 85% right in sign). RPBE met it. Trends between faces are barely tested. No measured case had a halogen, a precursor or a large ligand, or was on Mo or a silicide.", "A random 162 steps were searched again on PET-MAD alone, about three times as hard and from another seed. In rev-vdW-DF2 its top was over 0.1 eV lower (about 14% of a typical barrier) in 24, and that much higher in 11. Only 10 of the lower ones were converged saddles that lead to the products, and those were at most 0.5 eV lower.", "As a test of the program alone, VASP made r²SCAN+rVV10 single points on the same structures for 1099 steps of smaller fragments without spin. Its barriers differed from our DFT code's by a mean 0.004 eV (0.6% of their mean size), and by at most 0.03."], "outcome": "The top is a saddle that was converged on DFT's forces, with a negative curvature along its mode. DFT relaxations from its two sides gave the structures before and after it. Those could stop at 0.05 eV/Å, so either may be a shelf and no true minimum.", "top_above_the_reactants_eV": {"rev-vdW-DF2": 0.2, "r²SCAN+rVV10": 0.26, "optB88-vdW": 0.31, "RPBE": 0.16, "range": "0.15 eV, 65% of their mean size (0.11 eV without RPBE)"}, "reaction_energy_eV": {"rev-vdW-DF2": -0.73, "r²SCAN+rVV10": -0.75, "optB88-vdW": -0.59, "RPBE": -0.42, "range": "0.33 eV, 53% of their mean size (0.16 eV without RPBE)", "signs": "agree"}, "rates": {"about": "By transition-state theory, at kT/h over the highest in free energy of the top and the two sides, with no tunnelling, diffusion or count of equivalent paths. Where two fragments meet, a constant is per site, and is to be multiplied by both coverages. The adsorbate's atoms vibrate harmonically on a rigid slab, with imaginary modes and those under 50 cm⁻¹ raised to that, which understates the entropy of what is loosely bound.", "°C": [200, 300, 400], "forward": {"rev-vdW-DF2_zero_point_change_to_the_top_eV": -0.02, "rev-vdW-DF2_prefactor_over_the_top_at_300_°C_per_s": "3.2e+12", "log10_rate_constant_per_s": {"rev-vdW-DF2": [10.6, 10.9, 11.2], "r²SCAN+rVV10": [9.9, 10.4, 10.7], "optB88-vdW": [9.3, 9.9, 10.3], "RPBE": [11.0, 11.3, 11.5], "range": [1.7, 1.4, 1.2], "range_without_RPBE": [1.3, 1.0, 0.9]}}, "backward": {"rev-vdW-DF2_zero_point_change_to_the_top_eV": 0.01, "rev-vdW-DF2_prefactor_over_the_top_at_300_°C_per_s": "7.6e+12", "log10_rate_constant_per_s": {"rev-vdW-DF2": [2.9, 4.7, 5.9], "r²SCAN+rVV10": [2.0, 3.9, 5.2], "optB88-vdW": [3.2, 4.9, 6.1], "RPBE": [6.6, 7.7, 8.5], "range": [4.6, 3.8, 3.3], "range_without_RPBE": [1.2, 1.0, 0.9]}}}, "in_rev-vdW-DF2": {"apart": {"SiH2I*": "Si to 1 Si and 1 Ta; H to 1 Ta", "I*": "I to 1 Si and 2 Ta", "SiH2*": "Si to 2 Si and 2 Ta; H to 1 Ta"}, "along_the_path": {"before": {"eV_against_the_top_on_the_structures_mesh": -0.06, "parting_Si1–I4_Å": 2.57, "bonded": "Si to 1 Si and 2 Ta; H to 1 Ta"}, "top": {"eV_against_the_top_on_the_structures_mesh": 0.0, "parting_Si1–I4_Å": 2.9, "bonded": "Si to 2 Si and 2 Ta; H to 1 Ta; I to 1 Si"}, "after": {"eV_against_the_top_on_the_structures_mesh": -0.71, "parting_Si1–I4_Å": 4.47, "bonded": "Si to 2 Si and 2 Ta; H to 1 Ta; I to 1 Si and 1 Ta"}}, "at_the_top": {"bonds_to_the_slab_Å": {"Si1–Ta(s)": [2.63, 2.64], "Si1–Si(s)": [2.8, 2.87], "H3–Ta(s)": [1.91], "I4–Si(s)": [2.73]}, "own_bonds_Å": {"Si1–H2": 1.5, "Si1–H3": 1.67, "Si1–I4": 2.9}, "bader_charge_e": -0.53, "bader_charges_e": {"Si1": 1.03, "H2": -0.61, "H3": -0.58, "I4": -0.37}, "work_function_eV": {"clean": 4.94, "with_it": 4.86}, "d_band_centre_of_the_bonded_atoms_when_clean_eV": 0.62, "largest_move_of_a_slab_atom_Å": 0.11, "wavenumbers_cm-1": "56i 31 61 119 195 270 559 581 643 1227 1427 2114", "structure_Å": "Si1 0.00 0.00 1.07; H2 -0.72 -0.40 2.32; H3 1.28 -1.07 1.16; I4 1.96 1.39 2.68; Ta(s) -0.05 1.44 -1.12; Ta(s) 1.34 -1.42 -0.71; Si(s) -2.43 0.37 -0.40; Si(s) 2.37 1.05 0.01"}}, "notes_on_the_results": {"doubts": ["I* moves an atom of the slab by 1.39 Å, so it doesn't simply lie on the face as that was cut."]}, "run_times": ["a search for a fragment's poses with the learned potential PET-MAD (91 atoms): 237 s on 16 vCPUs (AMD EPYC).", "a search for a step's saddles with the learned potential PET-MAD (91 atoms): 1,689 s on 16 vCPUs (AMD EPYC).", "rev-vdW-DF2 search for a saddle and its ends in our DFT code, with the learned potential PET-MAD choosing the steps, 2 runs (91 atoms): 896 to 1,258 s each on 16 vCPUs (AMD EPYC).", "rev-vdW-DF2 relaxation of a slab in our DFT code (87 atoms): 36 s on 16 vCPUs (AMD EPYC).", "rev-vdW-DF2 single point on a slab in our DFT code, with a search for lower electronic states, 3 runs (87 to 91 atoms): 24 to 351 s each on 16 vCPUs (AMD EPYC).", "r²SCAN+rVV10 single point on a slab in our DFT code, with a search for lower electronic states, 2 runs (87 to 91 atoms): 135 to 156 s each on 16 vCPUs (AMD EPYC).", "optB88-vdW single point on a slab in our DFT code, with a search for lower electronic states, 2 runs (87 to 91 atoms): 43 to 103 s each on 16 vCPUs (AMD EPYC).", "RPBE single point on a slab in our DFT code, with a search for lower electronic states, 2 runs (87 to 91 atoms): 48 to 80 s each on 16 vCPUs (AMD EPYC).", "searches for saddles and their ends with a learned potential, and not DFT (91 atoms): 19 s on one shared H100.", "rev-vdW-DF2 force constants of an adsorbate by finite differences in our DFT code (91 atoms): 601 s on 16 vCPUs (AMD EPYC)."]}